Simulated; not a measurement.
{"formula": "Mn2Fe21B6", "space_group": "Fm-3m", "property": "surface energy and work function", "of": {"face": "(1 1 1)", "termination": "3 Fe, with 3 Fe at 0.25 Å and 3 B at 0.67 Å beneath it as cut"}, "method": {"name": "r²SCAN on a slab", "program": "dft", "known_error": "In our r²SCAN tests on four faces of Fe and Ni, work functions were 0.25 to 1.0 eV too low, and Fe's mean surface energy matched measurement; other magnets' are untested."}, "notes": ["The slab was started in the crystal's magnetic order, and no other was tried at the face.", "The surface stress is rough: in our test on one face of a metal, it went from 0.8 to 1.9 N/m with the mesh and the thickness.", "The moments are sizes, for each element's outermost atoms, however deep those lie. Each is within a sphere whose radius is about 0.4 of its atom's shortest bond, so a change in that bond at the face changes the value by that alone.", "The cut breaks 42.5 Fe–Fe (2.37 to 2.65 Å), 12.2 Fe–B (2.10 Å) and 12.2 Mn–Fe (2.92 Å) bonds per nm², for the two new faces together.", "The slab is bare and stoichiometric. A learned potential (PET-OMat) chose its cut and starting positions, from which r²SCAN relaxed it. A reconstruction may have been missed, and no other thickness was tried.", "The remaining notes are on the crystal's structure and ground state.", "r²SCAN puts the magnetic metals Cr, Fe and Co too low in energy beside many of their compounds, so one that has been made can seem unstable, most of all where that element is among its competing phases.", "r²SCAN can give a metal moments that are too large, or that the real one lacks, and can choose the wrong order."], "caution": "The crystal's structure or ground state is in some doubt; see the notes after the results.", "structure": {"cell": {"a": 10.677}, "sites": [["Mn", "8c", 0.25, 0.25, 0.25], ["Fe", "4a", 0, 0, 0], ["Fe", "32f", 0.3841, 0.3841, 0.3841], ["Fe", "48h", 0, 0.1715, 0.1715], ["B", "24e", 0.2755, 0, 0]], "relaxed_in": "r²SCAN", "starting_structure": "a calculated one from the Alexandria database", "slab": {"atoms": 58, "thickness_A": 12.3, "surface_cell": {"a": 7.55, "b": 7.55, "gamma": 120.0}}}, "values": {"surface_energy_J_per_m2": 2.46, "work_function_eV": 4.22, "tensile_surface_stress_averaged_over_directions_N_per_m": 1.5, "outer_atoms_move_out_from_slab_middle_A": {"Fe": -0.09}, "moment_within_spheres_of_topmost_atoms_μB": {"Fe": 2.66, "Mn": 3.74}, "their_moment_within_spheres_in_the_crystal_μB": {"Fe": 2.19, "Mn": 3.81}}, "ground_state": {"method": "r²SCAN", "program": "dft", "energy_above_hull_meV_per_atom": 52, "magnetic_order": "ferrimagnetic", "kind_of_order_is_decided_in_this_method": false}, "notes_on_the_results": {"notes": ["The remaining notes are on the crystal's structure and ground state.", "The magnetic order is undecided, since the lowest states are too close to rank with confidence."]}, "run_times": {"this_property": ["The learned potential PET-OMat, first guess at the structure, which DFT may not use (29 atoms): 14 s on 4 vCPUs (AMD EPYC).", "The learned potential PET-OMat, screening and relaxations of candidate slabs, 3 runs (at most 96 atoms): from 44 s (1 face) to 72 s (3 faces) on 16 vCPUs (AMD EPYC), summing to 3.0 min.", "r²SCAN relaxation in a fixed cell, 3 runs (spin-polarised, cell with vacuum): from 74 s (58 atoms, 25 k-points, 6 steps) to 3.1 min (87 atoms, 20 k-points, 5 steps) on 16 vCPUs (AMD EPYC), summing to 6.0 min.", "r²SCAN relaxation in a fixed cell (58 atoms, 25 k-points, spin-polarised, cell with vacuum, 6 steps): 8 s on one H100 GPU.", "r²SCAN single point, 4 runs (spin-polarised): from 3.7 min (58 atoms, 64 k-points, cell with vacuum) to 14 min (29 atoms, 832 k-points) on 4 vCPUs, summing to 40 min.", "r²SCAN single point, 2 runs (spin-polarised, cell with vacuum): 89 s (58 atoms, 64 k-points) and 6.0 min (87 atoms, 48 k-points) on 16 vCPUs.", "r²SCAN single point (58 atoms, 64 k-points, spin-polarised, cell with vacuum): 9 s on one H100 GPU.", "Together these used 7.1 vCPU-hours and 17 s of an H100.", "These runs were for 4 cuts of its faces together."]}}